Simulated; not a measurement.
{"step": "C2* → 2 C*", "face": "γ-TiAl(110)", "about": "Part of a network of reactions for the thermal atomic layer deposition of TiAl on itself. The slab was cut from the crystal at rev-vdW-DF2's lattice (a = 2.808, c = 4.064 Å), and is 8.4 Å thick, with its lowest 57% of atoms held and Al outermost. Its indices are those of the usual four-atom cell, whose a is √2 times that one. In rev-vdW-DF2 it had the lowest surface energy, by only 1 to 3%, of 8 endings of 5 low-index faces that aren't polar, each in its smallest cell, at chemical potentials midway between those of the film's equilibria with its two neighbouring solids. In rev-vdW-DF2's tests of this slab with Cl, CO and an adatom, a finer k-mesh than the energies' moved an energy of adsorption by up to 0.02 eV (1.3%), a wider cell (where the site was the same) by 0.02 eV (1.4%), and more held layers by 0.09 eV (6.0%), where the percentages are of those energies' mean size. The film is taken to be this form of the crystal, though it may grow in another, or be amorphous. The clean slab has no moment in rev-vdW-DF2, but r²SCAN+rVV10 has a magnetic state that is 5 meV an atom lower, which isn't used.", "method": "Plane-wave PAW DFT in our DFT code. rev-vdW-DF2 made the structures and vibrations, from starts that learned potentials proposed, and r²SCAN+rVV10, optB88-vdW and RPBE are single points on those structures. optB88-vdW is close kin to rev-vdW-DF2, so their agreement shows little, and RPBE has no dispersion, so it binds large fragments too weakly. A star marks what is adsorbed. Each fragment is alone in its cell on a clean face, where a film that grows is crowded and rough. Energies are electronic, with no zero-point energy unless they say so. The slab is Al48Ti36, with its lowest 48 atoms held, in a cell of 1.37 nm² by 22.5 Å, with a dipole correction. Its k-mesh is 2×2 shifted for structures and 3×3 for energies, which are extrapolated from a Gaussian smearing of 0.2 eV. Each energy had a search for lower electronic states. rev-vdW-DF2's also tested for a magnet, and the other methods have spin only where it found one. Wavenumbers are with the slab held still, so by the reduced mass the stretch of a bond to one of its atoms is too low, by up to about half where that atom is much the lighter. Reactants and products are each at their lowest found, and apart, from runs that aren't among those timed here. Atoms count as bonded within 1.22 times the sum of their covalent radii plus 0.1 Å, and hollows of different stacking aren't told apart.", "search": "The learned potential PET-MAD began 18 scans and 40 guesses with the bonds half made, and refined the lowest, which it also tried at 24 other places. Another learned potential climbed from 32 copies of the lowest tops. DFT tried 2 of the lowest paths, and a lower one may exist. Moves between sites and conformers are taken to be faster than the step. One calculator jumped between all these structures, which is the likely cause of any warning on its trajectory's energy.", "known_errors": ["Against 15 barriers of small molecules on Ru, Rh, Ir and NiAl, derived from measurements (three are those of functionals that match molecular beams, one of them RPBE), the mean absolute error was 0.41 eV (46% of the mean size) in rev-vdW-DF2, 0.50 (55%) in r²SCAN+rVV10, 0.35 (39%) in optB88-vdW and 0.16 (18%) in RPBE. On average rev-vdW-DF2 put the 7 from the gas 0.56 eV (77%) too low, the 5 splittings on the surface 0.29 eV (31%) too low and the 3 recombinations 0.28 eV (22%) too high. In rev-vdW-DF2, 29 differences between them of over 0.2 eV (0.87 on average) were 58% off, and 86% had the right sign. So rev-vdW-DF2 missed our pass mark (0.2 eV and 25%, with differences under 50% off and 85% right in sign). RPBE met it. Trends between faces are barely tested. No measured case had a halogen, a precursor or a large ligand, or was on Mo or a silicide.", "No measured case had B, Si, P, a bare cluster or a C–C scission, and the error in an energy of formation grows with each atom.", "A random 162 steps were searched again on PET-MAD alone, about three times as hard and from another seed. In rev-vdW-DF2 its top was over 0.1 eV lower (about 14% of a typical barrier) in 24, and that much higher in 11. Only 10 of the lower ones were converged saddles that lead to the products, and those were at most 0.5 eV lower.", "As a test of the program alone, VASP made r²SCAN+rVV10 single points on the same structures for 1099 steps of smaller fragments without spin. Its barriers differed from our DFT code's by a mean 0.004 eV (0.6% of their mean size), and by at most 0.03."], "outcome": "The top is a saddle that was converged on DFT's forces, with a negative curvature along its mode. DFT relaxations from its two sides gave the structures before and after it. Those could stop at 0.05 eV/Å, so either may be a shelf and no true minimum.", "top_above_the_reactants_eV": {"rev-vdW-DF2": 0.94, "r²SCAN+rVV10": 1.01, "optB88-vdW": 0.87, "RPBE": 0.95, "range": "0.14 eV, 15% of their mean size (0.14 eV without RPBE)"}, "reaction_energy_eV": {"rev-vdW-DF2": -0.37, "r²SCAN+rVV10": -0.57, "optB88-vdW": -0.38, "RPBE": -0.31, "range": "0.26 eV, 64% of their mean size (0.20 eV without RPBE)", "signs": "agree"}, "rates": {"about": "By transition-state theory, at kT/h over the highest in free energy of the top and the two sides, with no tunnelling, diffusion or count of equivalent paths. Where two fragments meet, a constant is per site, and is to be multiplied by both coverages. The adsorbate's atoms vibrate harmonically on a rigid slab, with imaginary modes and those under 50 cm⁻¹ raised to that, which understates the entropy of what is loosely bound.", "°C": [200, 300, 400], "forward": {"rev-vdW-DF2_zero_point_change_to_the_top_eV": -0.05, "rev-vdW-DF2_prefactor_over_the_top_at_300_°C_per_s": "3.0e+12", "log10_rate_constant_per_s": {"rev-vdW-DF2": [2.9, 4.6, 5.8], "r²SCAN+rVV10": [2.2, 4.0, 5.3], "optB88-vdW": [3.7, 5.2, 6.3], "RPBE": [2.9, 4.6, 5.8], "range": [1.5, 1.2, 1.0], "range_without_RPBE": [1.5, 1.2, 1.0]}}, "backward": {"rev-vdW-DF2_zero_point_change_to_the_top_eV": -0.03, "rev-vdW-DF2_prefactor_over_the_top_at_300_°C_per_s": "9.4e+12", "log10_rate_constant_per_s": {"rev-vdW-DF2": [-0.8, 1.7, 3.4], "r²SCAN+rVV10": [-3.6, -0.6, 1.4], "optB88-vdW": [-0.1, 2.2, 3.9], "RPBE": [-0.1, 2.2, 3.8], "range": [3.5, 2.8, 2.5], "range_without_RPBE": [3.5, 2.8, 2.5]}}}, "in_rev-vdW-DF2": {"apart": {"C2*": "C to 1 Al and 2 Ti (×2)", "C*": "C to 2 Al and 2 Ti"}, "along_the_path": {"before": {"eV_against_the_top_on_the_structures_mesh": -0.97, "parting_C1–C2_Å": 1.46, "bonded": "C to 2 Al and 4 Ti; C to 2 Al and 2 Ti"}, "top": {"eV_against_the_top_on_the_structures_mesh": 0.0, "parting_C1–C2_Å": 2.3, "bonded": "C to 2 Al and 4 Ti; C to 2 Al and 2 Ti"}, "after": {"eV_against_the_top_on_the_structures_mesh": 0.0, "parting_C1–C2_Å": 2.38, "bonded": "C to 2 Al and 4 Ti; C to 2 Al and 2 Ti"}}, "at_the_top": {"bonds_to_the_slab_Å": {"C1–Al(s)": [1.96, 2.01], "C1–Ti(s)": [2.1, 2.11, 2.29, 2.3], "C2–Al(s)": [1.93, 1.95], "C2–Ti(s)": [2.06, 2.07]}, "bader_charge_e": -4.36, "bader_charges_e": {"C1": -2.31, "C2": -2.05}, "work_function_eV": {"clean": 4.29, "with_it": 4.34}, "d_band_centre_of_the_bonded_atoms_when_clean_eV": 1.13, "largest_move_of_a_slab_atom_Å": 1.14, "wavenumbers_cm-1": "326 392 402 514 697 724", "structure_Å": "C1 0.00 0.00 -0.99; C2 -0.01 -1.73 0.53; Al(s) 0.00 -0.42 -2.90; Ti(s) 1.55 -1.68 -0.82; Ti(s) -1.57 -1.67 -0.83; Ti(s) 1.82 1.01 -1.33; Ti(s) -1.81 1.02 -1.32; Al(s) 0.00 0.16 1.01; Al(s) -0.04 -3.64 0.25"}}, "doubts": ["Some of these results are doubtful; see the notes after them."], "notes_on_the_results": {"doubts": ["On a rigid slab the saddle has no imaginary mode, so its lowest one is left out of the rates.", "The top moves an atom of the slab by 1.14 Å, so it doesn't simply lie on the face as that was cut."]}, "run_times": ["a search for a fragment's poses with the learned potential PET-MAD (86 atoms): 253 s on 16 vCPUs (Intel Xeon).", "a search for a step's saddles with the learned potential PET-MAD (86 atoms): 579 s on 16 vCPUs (Intel Xeon).", "rev-vdW-DF2 search for a saddle and its ends in our DFT code, with the learned potential PET-MAD choosing the steps (86 atoms): 761 s on 16 vCPUs (AMD EPYC).", "rev-vdW-DF2 relaxation of a slab in our DFT code (84 atoms): 24 s on 16 vCPUs (AMD EPYC).", "rev-vdW-DF2 single point on a slab in our DFT code, with a search for lower electronic states, 3 runs (84 to 86 atoms): 16 to 465 s each on 16 vCPUs (AMD EPYC, Intel Xeon).", "r²SCAN+rVV10 single point on a slab in our DFT code, with a search for lower electronic states, 2 runs (84 to 86 atoms): 80 to 106 s each on 16 vCPUs (AMD EPYC).", "optB88-vdW single point on a slab in our DFT code, with a search for lower electronic states, 2 runs (84 to 86 atoms): 35 to 72 s each on 16 vCPUs (AMD EPYC, Intel Xeon).", "RPBE single point on a slab in our DFT code, with a search for lower electronic states, 2 runs (84 to 86 atoms): 23 to 40 s each on 16 vCPUs (AMD EPYC).", "searches for saddles and their ends with a learned potential, and not DFT (86 atoms): 24 s on one shared H100.", "rev-vdW-DF2 force constants of an adsorbate by finite differences in our DFT code (86 atoms): 251 s on 16 vCPUs (Intel Xeon)."]}